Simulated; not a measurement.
{"film": "NiSi2", "face": "NiSi₂(111)", "precursor": "NiCp2", "co_reactants": ["SiH3N(CH3)2"], "abbreviations": {"CpH": "cyclopentadiene, C5H6", "Cp": "cyclopentadienyl, C5H5"}, "about": "A calculated cycle of thermal atomic layer deposition (ALD), in growth on one face of the film itself, so it says nothing of nucleation on another material. Its values are calculated, and use a measurement only where they say so. The precursor and the process may never have been tried, and volatility wasn't calculated. * marks an adsorbed species, (g) a gas and (s) a solid. Formulas show which atoms are joined, and no multiple bonds.", "caveat": "In rev-vdW-DF2's tests of this slab with Cl, CO and an adatom, a finer k-mesh than the energies' moved an energy of adsorption by up to 0.02 eV (2.5%), a wider cell (where the site was the same) by 0.009 eV (1.1%), and more held layers by 0.01 eV (1.2%), where the percentages are of those energies' mean size.", "series": ["Thermal ALD on NiSi₂(111) with SiH3N(CH3)2, in which the metal's precursor changes", "Thermal ALD on NiSi₂(111) from NiCp2, in which the co-reactant changes", "Thermal ALD from NiCp2 and SiH3N(CH3)2, in which the film or its face changes"], "conditions": "NiCp2 at 10 Pa for 2 s, then SiH3N(CH3)2 at 100 Pa for 10 s, each followed by 5 s in vacuum.", "method": {"slab": "The slab was cut from the crystal at rev-vdW-DF2's lattice (a = 5.437 Å), and is 10.9 Å thick, with its lowest 50% of atoms held and Si outermost. In rev-vdW-DF2 it had the lowest surface energy of 18 endings of 9 low-index faces that aren't polar, each in its smallest cell, at chemical potentials midway between those of the film's equilibria with its two neighbouring solids.", "dft": "Plane-wave PAW DFT in our DFT code. Each adsorbed fragment and each step was calculated alone on a slab about 11 to 14 Å wide. Learned potentials proposed poses and paths, and rev-vdW-DF2 gave the structures and the adsorbates' harmonic vibrations. r²SCAN+rVV10, optB88-vdW and RPBE are single points on those. optB88-vdW is close kin to rev-vdW-DF2, so their agreement shows little. RPBE has no dispersion, and can leave a molecule unbound on those structures, which acts as a false barrier to its landing, so its kinetics means little for bulky precursors.", "network": "The steps were listed by rule: the loss of each ligand, the scissions of small fragments, chosen transfers of H and of ligands, and the ways to volatile products. A step outside that list may be faster. A metal complex or silane that any of our cycles doses is taken only in the pose in which it lands, even where a step makes it on the face. Some have a form that is lower by 0.2 to about 2 eV, so such a step can be far too slow. A larger ligand breaks down only by the one or two routes that a rough search with the learned potential PET-MAD found easiest, and takes H in one order. That choice matters: for one Ru precursor, adding other cycles' carbon fragments cut the growth 7 to 600 times, and the precursor's own deposition thousands of times.", "rates": "Harmonic transition-state theory, on the adsorbates' own modes less a saddle's lowest, with those under 50 cm⁻¹ raised to that, and ideal gases with their full entropy. There's no tunnelling, and equivalent paths count once. Diffusion and a molecule's landing in its adsorbed state are assumed to have no barrier. An atom joins or leaves a solid, with no barrier, as a bare adatom. On a flat face a lone one usually lies well above the solid, so the last ligand may leave more easily at a real step or island. A metal atom can also do so with one of the face's O, as at a kink, and in a further run with one halogen. Either can give etching, which may or may not be real. Where DFT's layers of a compound film's own elements, or of Al or Zn, gather into islands, atoms also pass straight between those and the solids, which can speed etching as well as growth, though a step's values are a lone adatom's. Other atoms first have to leave theirs.", "simulation": "Our own mean-field rate equations, with 15 sites a nm² and nothing fitted to measurements, ran from the clean face for up to 100 cycles. Residues can go on building up for thousands, so even a growth that isn't marked as still changing may later fall, or stop. By-products never return, one with a metal, Si or B but no C or H leaves no faster than its vapour pressure in that functional allows (where it isn't also a reactant, and the calculated solids and 100 Pa of O2 can make it up; RPBE's is often many powers of ten above the others', and can give false etching), and the face keeps its structure. In a cycle, residues stay on top and block the face, and a solid that their chemical potentials favour is only noted. The precursor was also run by itself, on the steps that all its cycles on this face share, and once more with its metal's carbides, nitrides, oxides and phosphides free to grow and one atomic layer of the film within reach. Any carbon of its own can also become graphite, with no barrier, in a third such run, and in no other. In those three its own O, and its N except on a nitride, are crowded as its other fragments are. No other solid has a surface of its own, so the model can miss the growth of an oxide that ends a real window. The cycles ended sooner only where they repeated exactly, or were very slow to integrate. Any others are marked as still changing if their deposit varied by over 5% plus 0.005 atoms a nm² in the last 30, unless they swing. A swing's mean can depend on the time steps. The metal and each calculated compound of the film's two elements can grow, with no barrier to nucleation or to mixing, though a bare metal atom reaches a compound only through its pure solid, and one atomic layer of the earlier film can react in each cycle, or in the whole of a reactant's run by itself. Many windows rest on that depth. Si or B that nothing takes up stays adsorbed, so its dose limits itself by assumption. Bare foreign adatoms that are under 1e-20 a site name no solid, unless the face also holds islands of them, or bare carbon chains.", "crowding": "A fragment's binding weakens as in DFT's layers of it, or of one with the same two or more atoms other than H, and steeply beyond the densest, which a small cell can make too sharp for a large ligand. Any other, and NH3, is raised by the layer's spreading pressure times its van der Waals footprint, and if it's volatile by at most its binding. Any attraction in DFT's layers is left out, unless single atoms gather into islands. A gas with a calculated vapour pressure counts as volatile above 1e-4 Pa, a sharp switch that can itself start or stop the growth. Only this cycle's own layers lend their curves, so another cycle on this face may crowd the same fragment differently. A molecule that may lie on top of the layer takes almost no room, so one that evaporates slowly can pile up past a layer. A metal complex's saddle is raised as its reactants are, and any other by the mean of its two sides. There are no hydrogen bonds between unlike species, so NH3 and H2O are hindered too much. In 5678 of our rev-vdW-DF2 calculations of a fragment or a saddle in a layer of another, made after this rule was chosen, the mean rise was 0.52 eV, and 0.80 eV by this rule, whose mean error was 0.50 eV (77% of the rises' mean size). 40% of those layers were of O, CO, Cl or F, and 75% on pure metals. A full layer can jam, since a step's products need their whole size in it, which can give a false lack of growth. Growth can be very sensitive to those sizes: making one residue 7% smaller cut one cycle's a hundredfold, and giving fragments that differ only in H their own sizes, in place of one, moved some onsets by over 200 K, in several functionals alike. The model also assumes that H crowds only H, that bare metal atoms crowd only each other, that a co-reactant's own O, N, halogen, Si, B, Al or Zn species crowd only each other (but for O beside a halide or oxide precursor), and that all the rest crowd each other. In DFT's layers those groups do crowd each other. The assumption stands in for a real layer's defects and for reactions on top of it, so the groups' amounts can add up to more than a real face holds. One further run has a single group. Where a layer was calculated in two cells, and its lone fragment binds more strongly in the wider one than in the narrower, that gain is left out, as is any smaller repulsion."}, "checks_against_measurements": ["This model missed our pass mark against published processes (70% of each outcome right, and temperatures within 50 K, better than guessing their median and 75% in order). So did an earlier version, whose cases guided its changes. It ran at its own doses, on flat faces, and is fitted to no case, but wasn't built blind to any. Growth counted, self-limited or not, at any temperature that the paper tried, unless one foreign solid stayed favoured. The figures are rev-vdW-DF2's. Its new cases are too few for a pass. Of 6 processes that grew the metal, it grew it in 3, but all of those are just old cases with one more dose. In 6 that grew an oxide or a nitride, it grew no metal, but nothing else either. For 7 precursors, its temperatures of decomposition were a mean 219 K from the published ones (42% of the absolute temperature; +162 K with its sign), or 120 K (23%; +40 K) if their carbon can become graphite, against 85 K for guessing their median. Many of the published ones are only upper bounds, and one is disputed. On the old cases, which are no test of the changes, it grew the metal in 19 of the 24 that did (RPBE in 4, and rev-vdW-DF2 in 2 if every adsorbate crowds every other), and wrongly in 3 of the 11 that didn't. It was off by 78 K (16%; +58 K) in 18 lowest reported temperatures of growth, against 47 K for guessing, and by 267 K (50%; +255 K) in 8 of decomposition, or 126 K (24%; +37 K) with graphite, against 86 K. Temperatures outside 50 to 650 °C count as those ends, and without graphite 9 of the 15 precursors didn't decompose below 650 °C. Most of the processes that grew the metal burn the ligands of Ru, Rh or Ir, and none confirms the model's growth from a chloride, or of a silicide or an aluminide.", "Against the tabulated enthalpies of 26 whole reactions of 12 precursors (halides, carbonyls and RuO₄), for each molecule of precursor, the mean absolute error was 1.57 eV (47% of the mean size) in rev-vdW-DF2, 1.59 (47%) in r²SCAN+rVV10, 1.94 (57%) in optB88-vdW and 1.76 (52%) in RPBE. Every one was too far uphill in every method, so the methods' spread doesn't show this error. VASP repeated three of them in all but RPBE, and was a further 0.05 to 0.36 eV uphill (2% to 13% of the error). In rev-vdW-DF2, 93 differences between them of over 0.3 eV (5.1 on average) were 15% off, and 95% had the right sign. So rev-vdW-DF2 missed our pass mark (0.5 eV and 15%). For 3 that burn two precursors' ligands, the mean absolute error was 5.53 eV (8.9% of the mean size) in rev-vdW-DF2, 4.46 (7.1%) in r²SCAN+rVV10, 5.67 (9.1%) in optB88-vdW and 4.88 (7.8%) in RPBE. So rev-vdW-DF2 missed our pass mark (the same).", "Against 15 barriers of small molecules on Ru, Rh, Ir and NiAl, derived from measurements (three are those of functionals that match molecular beams, one of them RPBE), the mean absolute error was 0.41 eV (46% of the mean size) in rev-vdW-DF2, 0.50 (55%) in r²SCAN+rVV10, 0.35 (39%) in optB88-vdW and 0.16 (18%) in RPBE. On average rev-vdW-DF2 put the 7 from the gas 0.56 eV (77%) too low, the 5 splittings on the surface 0.29 eV (31%) too low and the 3 recombinations 0.28 eV (22%) too high. In rev-vdW-DF2, 29 differences between them of over 0.2 eV (0.87 on average) were 58% off, and 86% had the right sign. So rev-vdW-DF2 missed our pass mark (0.2 eV and 25%, with differences under 50% off and 85% right in sign). RPBE met it. Trends between faces are barely tested. No measured case had a halogen, a precursor or a large ligand, or was on Mo or a silicide.", "Against 9 binding energies of H, O and small molecules on Ru, Rh and Ir, derived from measurements, the mean absolute error was 0.33 eV (29% of the mean size) in rev-vdW-DF2, 0.49 (43%) in r²SCAN+rVV10, 0.33 (29%) in optB88-vdW and 0.29 (25%) in RPBE. In rev-vdW-DF2, all of them were too strong. RPBE's error is mostly that of NH₃ and two alkanes, which it binds too weakly or not at all. In rev-vdW-DF2, 7 differences between them of over 0.2 eV (0.61 on average) were 25% off, and 100% had the right sign. So rev-vdW-DF2 missed our pass mark (0.2 eV and 25%, with differences under 50% off and 85% right in sign). Trends between faces are barely tested. No measured case had a halogen, a precursor or a large ligand, or was on Mo or a compound."], "this_network": {"fragments": 80, "steps": {"with a saddle": 113, "with no saddle on their lowest proposed path": 2, "with an estimated top": 3}, "layers": 17}, "how_steps_are_given": "Each functional's list is the reaction energy and the barrier (electronic, in eV), and log10 of the rate constant per second at 200, 300 and 400 °C. All are for the bare face, and count from reactants that lie apart, so crowding changes them. A rate is the constant times each reactant's coverage, and a landing's is for one site at its dose's pressure. The bonds and the prefactor are rev-vdW-DF2's, and the prefactor goes with the electronic barrier at 300 °C. The lists of fastest steps rank only scissions, chosen transfers and desorption, and not additions or most other reverse steps, which may be faster.", "cycle": {"simulation": "rev-vdW-DF2's at 200 °C", "outcome": "self-limited growth", "its last cycle's balance for each Ni atom, to two figures, without traces but with side reactions, which an endless supply of gas can make huge": "NiCp2(g) + 2 SiH3N(CH3)2(g) → NiSi2(s) + 2 CpH(g) + 1.6 HN(CH3)2(g) + 0.39 CH3NCH2(g) + 1.4 H2(g)", "route": "One closed route along that cycle's net flows, for one unit of NiSi2. Others run beside it, so its net reaction needn't be the balance.", "net": {"reaction": "NiCp2(g) + 2 SiH3N(CH3)2(g) → NiSi2(s) + 2 CpH(g) + 2 HN(CH3)2(g) + H2(g)", "electronic energy, and free energy at 200, 300 and 400 °C with each gas at 1 bar, in eV": {"rev-vdW-DF2": [-1.81, -2.74, -2.97, -3.2], "r²SCAN+rVV10": [-1.45, -2.39, -2.62, -2.84], "optB88-vdW": [-1.43, -2.37, -2.6, -2.82], "RPBE": [-1.79, -2.72, -2.95, -3.18]}, "agreement": "The functionals agree on the sign at 300 °C, where they differ by up to 0.37 eV, or 13% of its mean size.", "by_other_methods": {"about": "Enthalpy at 298 K, partly from measurement. The gases and the solid's free atoms are in each method, in Gaussians, with rev-vdW-DF2's vibrations. The atoms condense by their elements' measured enthalpies of sublimation (CRC Handbook, 2000), and a compound forms from its elements in rev-vdW-DF2. It has no spin–orbit coupling, whose lowering of a heavy atom would put deposition further downhill. No rate or simulation uses it. Against the tabulated enthalpies of 12 reductions of gaseous halides and oxides by H₂, the mean absolute error was 0.46 eV (20% of the mean size) in ωB97M-V, 0.55 (23%) in ωB97M(2) and 0.35 (15%) in CCSD(T). So ωB97M-V missed our pass mark (0.5 eV and 15%). On the 26 reactions by which the slabs' methods were checked, the mean absolute error was 0.72 eV (21% of the mean size) in ωB97M-V, 0.85 (25%) in ωB97M(2) and 0.32 (9.4%) in CCSD(T). On the 3 that burn ligands, the mean absolute error was 1.68 eV (2.7% of the mean size) in ωB97M-V, 1.68 (2.7%) in ωB97M(2) and 0.32 (2.1%) in CCSD(T) (on the 1 that gave a value). No scored case had Rh or Ir. The double hybrid ωB97M(2) can break down on Ni and Co complexes: it gives 4.0 eV for Ni(CO)4 → Ni + 4 CO, over twice CCSD(T)'s 1.9. No scored case had Co.", "enthalpy_at_25_°C_eV": {"CCSD(T)": -1.04, "ωB97M-V": -1.44, "ωB97M(2)": -0.56}}}, "doses": [{"dose": "NiCp2", "sum": "NiCp2(g) + 2 Si* → NiSi2(s) + CpH(g) + cyclo[CCHCHCHCH]*", "steps": [{"step": "NiCp2(g) → NiCp2*", "rev-vdW-DF2": [-1.22, 0.0, 3.8, 3.7, 3.7], "r²SCAN+rVV10": [-1.02, 0.0, 3.8, 3.7, 3.7], "optB88-vdW": [-1.25, 0.0, 3.8, 3.7, 3.7], "RPBE": [-0.12, 0.0, -1.4, -1.4, -1.4]}, {"step": "NiCp2* → Ni(Cp)* + (Cp)*", "note": "Its top is the highest of several saddles.", "rev-vdW-DF2": [-1.87, 0.63, 6.7, 7.9, 8.7], "r²SCAN+rVV10": [-1.91, 0.54, 7.7, 8.7, 9.4], "optB88-vdW": [-1.89, 0.55, 7.6, 8.6, 9.3], "RPBE": [-1.37, 0.68, 6.2, 7.4, 8.3], "bonds_at_the_saddle": "Ni–C 2.12 Å", "log10_prefactor": 13.4}, {"step": "Ni(Cp)* → Ni* + (Cp)*", "rev-vdW-DF2": [0.28, 0.51, 7.8, 8.8, 9.4], "r²SCAN+rVV10": [0.31, 0.62, 6.7, 7.8, 8.6], "optB88-vdW": [0.23, 0.49, 8.0, 8.9, 9.5], "RPBE": [0.17, 0.51, 7.9, 8.8, 9.4], "bonds_at_the_saddle": "Ni–C 2.39 Å", "log10_prefactor": 13.2}, {"step": "(Cp)* → cyclo[CCHCHCHCH]* + H*", "rev-vdW-DF2": [0.08, 1.33, -0.6, 1.6, 3.2], "r²SCAN+rVV10": [-0.07, 1.25, 0.2, 2.3, 3.7], "optB88-vdW": [0.13, 1.44, -1.8, 0.6, 2.3], "RPBE": [0.25, 1.5, -2.4, 0.1, 1.9], "bonds_at_the_saddle": "C–H 1.75 Å", "log10_prefactor": 13.3}, {"step": "(Cp)* + H* → CpH*", "rev-vdW-DF2": [-0.36, 0.89, 3.7, 5.2, 6.3], "r²SCAN+rVV10": [-0.34, 0.99, 2.6, 4.3, 5.6], "optB88-vdW": [-0.31, 0.96, 2.9, 4.6, 5.8], "RPBE": [-0.25, 0.92, 3.3, 4.9, 6.1], "bonds_at_the_saddle": "C–H 1.33 Å", "log10_prefactor": 13.0}, {"step": "CpH* → CpH(g)", "rev-vdW-DF2": [1.46, 1.46, 3.5, 6.1, 7.8], "r²SCAN+rVV10": [1.65, 1.65, 1.5, 4.4, 6.4], "optB88-vdW": [1.48, 1.48, 3.3, 5.9, 7.7], "RPBE": [0.45, 0.45, 13.0, 13.1, 13.1], "log10_prefactor": 18.9}, {"step": "Ni* → Ni(s)", "reaction_energy_eV": {"rev-vdW-DF2": 0.28, "r²SCAN+rVV10": 0.28, "optB88-vdW": 0.23, "RPBE": 0.4}}, {"step": "1/2 Ni(s) + Si* → 1/2 NiSi2(s)", "times": "2", "reaction_energy_eV": {"rev-vdW-DF2": -0.59, "r²SCAN+rVV10": -0.73, "optB88-vdW": -0.47, "RPBE": -0.49}}]}, {"dose": "SiH3N(CH3)2", "sum": "2 SiH3N(CH3)2(g) + cyclo[CCHCHCHCH]* → CpH(g) + 2 HN(CH3)2(g) + H2(g) + 2 Si*", "steps": [{"step": "SiH3N(CH3)2(g) → SiH3N(CH3)2*", "times": "2", "rev-vdW-DF2": [-0.93, 0.0, 5.0, 4.9, 4.9], "r²SCAN+rVV10": [-1.06, 0.0, 5.0, 4.9, 4.9], "optB88-vdW": [-0.97, 0.0, 5.0, 4.9, 4.9], "RPBE": [0.16, 0.16, -2.8, -2.2, -1.8]}, {"step": "SiH3N(CH3)2* → SiH2N(CH3)2* + H*", "times": "2", "rev-vdW-DF2": [-0.44, 0.28, 9.4, 9.8, 10.1], "r²SCAN+rVV10": [-0.59, 0.29, 9.2, 9.7, 10.0], "optB88-vdW": [-0.43, 0.33, 8.9, 9.4, 9.7], "RPBE": [-0.47, 0.32, 8.9, 9.4, 9.8], "bonds_at_the_saddle": "Si–H 1.58 Å", "log10_prefactor": 12.2}, {"step": "SiH2N(CH3)2* → N(CH3)2* + SiH2*", "times": "2", "rev-vdW-DF2": [0.02, 0.31, 10.6, 11.1, 11.5], "r²SCAN+rVV10": [0.0, 0.32, 10.5, 11.0, 11.4], "optB88-vdW": [0.05, 0.33, 10.4, 10.9, 11.4], "RPBE": [-0.12, 0.3, 10.7, 11.2, 11.6], "bonds_at_the_saddle": "N–Si 2.97 Å", "log10_prefactor": 13.8}, {"step": "SiH2* → SiH* + H*", "times": "2", "rev-vdW-DF2": [-0.1, 0.39, 9.5, 10.1, 10.5], "r²SCAN+rVV10": [-0.14, 0.42, 9.1, 9.8, 10.3], "optB88-vdW": [-0.12, 0.42, 9.2, 9.9, 10.3], "RPBE": [-0.13, 0.37, 9.7, 10.3, 10.7], "bonds_at_the_saddle": "Si–H 1.98 Å", "log10_prefactor": 13.5}, {"step": "SiH* → Si* + H*", "times": "2", "note": "Its lowest proposed path only rose, with no saddle, so the barrier is a lower bound for that path.", "rev-vdW-DF2": [-0.28, 0.14, 11.8, 12.0, 12.2], "r²SCAN+rVV10": [-0.3, 0.19, 11.3, 11.6, 11.8], "optB88-vdW": [-0.32, 0.14, 11.8, 12.0, 12.2], "RPBE": [-0.33, 0.14, 11.8, 12.0, 12.1], "log10_prefactor": 13.2}, {"step": "cyclo[CCHCHCHCH]* + H* → (Cp)*", "rev-vdW-DF2": [-0.08, 1.25, 0.3, 2.6, 4.2], "r²SCAN+rVV10": [0.07, 1.33, -0.5, 1.9, 3.6], "optB88-vdW": [-0.13, 1.31, -0.4, 2.0, 3.7], "RPBE": [-0.25, 1.25, 0.3, 2.5, 4.2], "bonds_at_the_saddle": "C–H 1.75 Å", "log10_prefactor": 13.6}, {"step": "(Cp)* + H* → CpH*", "values": "as above"}, {"step": "CpH* → CpH(g)", "values": "as above"}, {"step": "2 H* → H2*", "rev-vdW-DF2": [0.52, 1.32, 0.0, 2.3, 3.9], "r²SCAN+rVV10": [0.79, 1.58, -2.8, 0.0, 1.9], "optB88-vdW": [0.54, 1.36, -0.5, 1.9, 3.5], "RPBE": [0.45, 1.36, -0.5, 1.9, 3.5], "bonds_at_the_saddle": "H–H 1.08 Å", "log10_prefactor": 13.9}, {"step": "H2* → H2(g)", "rev-vdW-DF2": [0.05, 0.05, 11.3, 11.2, 11.1], "r²SCAN+rVV10": [0.04, 0.04, 11.4, 11.3, 11.2], "optB88-vdW": [0.06, 0.06, 11.1, 11.1, 11.0], "RPBE": [-0.02, 0.0, 12.0, 11.8, 11.6], "log10_prefactor": 11.6}, {"step": "N(CH3)2* + Si* → SiN(CH3)2*", "times": "2", "rev-vdW-DF2": [0.1, 0.72, 4.4, 5.8, 6.7], "r²SCAN+rVV10": [0.05, 0.83, 3.3, 4.8, 5.9], "optB88-vdW": [0.17, 0.74, 4.2, 5.6, 6.6], "RPBE": [0.29, 0.86, 2.9, 4.5, 5.7], "bonds_at_the_saddle": "N–Si 2.68 Å", "log10_prefactor": 12.1}, {"step": "SiN(CH3)2* + H* → HN(CH3)2* + Si*", "times": "2", "note": "Its top is the highest of several saddles.", "rev-vdW-DF2": [0.03, 0.93, 4.3, 6.0, 7.2], "r²SCAN+rVV10": [0.13, 1.06, 2.9, 4.9, 6.2], "optB88-vdW": [0.04, 0.96, 4.1, 5.8, 7.0], "RPBE": [-0.16, 0.74, 6.3, 7.6, 8.6], "bonds_at_the_saddle": "N–Si 1.84 Å, N–H 1.44 Å", "log10_prefactor": 14.2}, {"step": "HN(CH3)2* → HN(CH3)2(g)", "times": "2", "rev-vdW-DF2": [1.17, 1.17, 5.7, 7.6, 8.9], "r²SCAN+rVV10": [1.34, 1.34, 3.8, 6.0, 7.6], "optB88-vdW": [1.19, 1.19, 5.5, 7.4, 8.8], "RPBE": [0.39, 0.39, 13.0, 13.1, 13.1], "log10_prefactor": 17.9}]}]}, "competing_reactions": {"fastest_steps_of_each_reactant_and_ligand": {"NiCp2*": [{"step": "NiCp2* → NiCp2(g)", "rev-vdW-DF2": [1.22, 1.22, 6.4, 8.5, 10.0], "r²SCAN+rVV10": [1.02, 1.02, 8.5, 10.2, 11.4], "optB88-vdW": [1.25, 1.25, 6.1, 8.3, 9.8], "RPBE": [0.12, 0.12, 13.0, 13.1, 13.1], "log10_prefactor": 19.2}, {"step": "NiCp2* → Ni(Cp)* + (Cp)*", "values": "as above"}, {"step": "NiCp2* + H* → Ni(Cp)* + CpH*", "note": "Its top isn't a converged saddle, but is held where a learned potential's was.", "rev-vdW-DF2": [-2.23, 0.64, 6.7, 7.9, 8.7], "r²SCAN+rVV10": [-2.25, 0.55, 7.5, 8.6, 9.3], "optB88-vdW": [-2.19, 0.62, 6.8, 8.0, 8.8], "RPBE": [-1.62, 0.61, 7.0, 8.1, 8.9], "log10_prefactor": 13.5}], "SiH3N(CH3)2*": [{"step": "SiH3N(CH3)2* → SiH3N(CH3)2(g)", "rev-vdW-DF2": [0.93, 0.93, 9.1, 10.6, 11.6], "r²SCAN+rVV10": [1.06, 1.06, 7.8, 9.5, 10.7], "optB88-vdW": [0.97, 0.97, 8.7, 10.3, 11.4], "RPBE": [-0.16, 0.0, 13.0, 13.1, 13.1], "log10_prefactor": 18.8}, {"step": "SiH3N(CH3)2* → SiH2N(CH3)2* + H*", "values": "as above"}, {"step": "SiH3N(CH3)2* → N(CH3)2* + SiH3*", "note": "Its top isn't a converged saddle, but is held where a learned potential's was.", "rev-vdW-DF2": [-0.47, 0.41, 9.1, 9.7, 10.1], "r²SCAN+rVV10": [-0.55, 0.43, 8.9, 9.5, 10.0], "optB88-vdW": [-0.5, 0.45, 8.7, 9.4, 9.8], "RPBE": [-0.7, 0.4, 9.2, 9.8, 10.2], "log10_prefactor": 13.3}], "(Cp)*": [{"step": "(Cp)* → cyclo[CCHCHCHCH]* + H*", "values": "as above"}, {"step": "(Cp)* → CHCHCHCHCH*", "rev-vdW-DF2": [0.44, 1.66, -4.8, -1.9, 0.2], "r²SCAN+rVV10": [0.29, 1.63, -4.4, -1.5, 0.5], "optB88-vdW": [0.39, 1.69, -5.1, -2.1, 0.0], "RPBE": [0.52, 1.88, -7.1, -3.8, -1.4], "bonds_at_the_saddle": "C–C 2.45 Å", "log10_prefactor": 12.8}]}, "the_precursor_alone": {"about": "One dose and purge of the precursor on the clean face at 400 °C, in rev-vdW-DF2's simulation.", "gases_given_off_less_taken_up_per_nm2": {"NiCp2(g)": -3.9, "CpH(g)": 3.9, "C2H2(g)": 0.038}, "left_on_each_nm2": {"cyclo[CCHCHCHCH]*": 3.9, "Si*": 0.91}, "one_of_its_routes": "NiSi2(s) + NiCp2(g) → 2 NiSi(s) + CpH(g) + cyclo[CCHCHCHCH]*", "steps": [{"step": "NiCp2(g) → NiCp2*", "values": "as above"}, {"step": "NiCp2* → Ni(Cp)* + (Cp)*", "values": "as above"}, {"step": "Ni(Cp)* → Ni* + (Cp)*", "values": "as above"}, {"step": "(Cp)* → cyclo[CCHCHCHCH]* + H*", "values": "as above"}, {"step": "(Cp)* + H* → CpH*", "values": "as above"}, {"step": "CpH* → CpH(g)", "values": "as above"}, {"step": "Ni* → Ni(s)", "values": "as above"}, {"step": "NiSi2(s) → NiSi(s) + Si*", "times": "2", "reaction_energy_eV": {"rev-vdW-DF2": 0.1, "r²SCAN+rVV10": 0.3, "optB88-vdW": -0.01, "RPBE": 0.04}}, {"step": "1/2 Ni(s) + Si* → 1/2 NiSi2(s)", "times": "2", "values": "as above"}]}, "by_thermodynamics": {"about": "Each reactant's most favourable overall reaction by itself or with the film, whatever its rate, among the calculated solids and this network's gases, by rev-vdW-DF2's free energy at 300 °C.", "NiCp2": {"reaction": "11 NiSi2(s) + NiCp2(g) → 12 NiSi(s) + 10 SiC(s) + 5 H2(g)", "electronic energy, and free energy at 200, 300 and 400 °C with each gas at 1 bar, in eV": {"rev-vdW-DF2": [-9.25, -11.6, -11.86, -12.13], "r²SCAN+rVV10": [-8.64, -10.99, -11.25, -11.52], "optB88-vdW": [-10.28, -12.62, -12.89, -13.16], "RPBE": [-5.39, -7.73, -7.99, -8.26]}, "agreement": "The functionals agree on the sign at 300 °C, where they differ by up to 4.90 eV, or 45% of its mean size."}, "SiH3N(CH3)2": {"reaction": "7/4 NiSi2(s) + SiH3N(CH3)2(g) → 1/4 Si3N4(s) + 7/4 NiSi(s) + 2 SiC(s) + 9/2 H2(g)", "electronic energy, and free energy at 200, 300 and 400 °C with each gas at 1 bar, in eV": {"rev-vdW-DF2": [-2.16, -4.37, -4.69, -5.01], "r²SCAN+rVV10": [-2.15, -4.36, -4.67, -5.0], "optB88-vdW": [-2.39, -4.6, -4.91, -5.24], "RPBE": [-0.97, -3.18, -3.5, -3.82]}, "agreement": "The functionals agree on the sign at 300 °C, where they differ by up to 1.41 eV, or 32% of its mean size."}}, "decomposition_in_the_gas": {"method": "Single points in Gaussian bases in our DFT code, on PBE0-D3(BJ) structures, for the single steps that a search with the learned potential OrbMol-v2 found likeliest. Saddles have transition-state theory's rates, and bonds that break without one a ceiling, from rejoining at every collision. The rates are for 10 Pa of the vapour in 100 Pa of N2, and are forward ones alone, so less is lost where the products rejoin. Surfaces, chains and routes of several steps aren't counted, and can be far faster. Against 5 measured rates of silanes' and aluminium alkyls' eliminations at high pressure, the rates were off by a mean factor of 18.1 in ωB97M-V, 19.8 in PBE0-D3(BJ) and 86.0 in r²SCAN-D4. As free-energy barriers, in ωB97M-V, 8 differences between them of over 0.2 eV (0.68 on average) were 29% off, and 100% had the right sign. So ωB97M-V missed our pass mark (tenfold, with differences under 50% off and 85% right in sign). No transition metal's rate was checked, nor the slowing at low pressure. These rates aren't in the simulation.", "NiCp2": {"fastest_at_400_°C": "NiCp2 → NiCp + Cp", "doubts": ["Some of these results are doubtful; see the notes after them."], "log10 of a ceiling on the calculated channels' forward rate per second at 200, 300 and 400 °C": {"ωB97M-V": [-16.3, -10.0, -5.5], "PBE0-D3(BJ)": [-17.3, -10.8, -6.2], "r²SCAN-D4": [-20.6, -13.5, -8.5], "ωB97M(2)": [-19.8, -12.8, -7.9], "CCSD(T)": [-20.6, -13.5, -8.5]}, "notes_on_the_results": {"doubts": ["ωB97M-V's energy of NiCp2 → NiCp + Cp is 38 kJ/mol below CCSD(T)'s 390 (both electronic), so the main value is unsure."]}}, "SiH3N(CH3)2": {"fastest_at_400_°C": "SiH3N(CH3)2 → SiHN(CH3)2 + H2", "log10 of the calculated channels' forward rate per second at 200, 300 and 400 °C": {"ωB97M-V": [-14.8, -9.8, -6.3], "PBE0-D3(BJ)": [-13.4, -8.7, -5.3], "r²SCAN-D4": [-12.9, -8.3, -4.9], "ωB97M(2)": [-15.8, -10.6, -7.0], "CCSD(T)": [-15.0, -10.0, -6.5]}}}}, "simulated_growth": {"about": "Simulated every 25 °C. Growth is the metal's atoms a nm² in the last cycle, and counts from 0.15. It's unlimited, as in chemical vapour deposition, if it's over 30 or if a dose of the precursor by itself still deposits over a quarter as much after 200 to 1,900 s of it, on the shared steps, which lack any traps or routes that this cycle's add. That deposit may then still be changing, by tenfold or more. What one reactant deposits otherwise is named at about that share, and etching is a net loss of the metal. Such rates assume an endless supply of gas. Self-limited growth needn't be saturated, since the cycle may clear the residues that stop a reactant by itself. A window is where growth is self-limited, the metal's share of the deposit is within 9 at.% of the film's, the precursor doesn't go on depositing with its residues, and no foreign solid is named. One is named only if it's favoured at the end of every dose (in unlimited growth, of the precursor's), among the elements and the incomplete set of compounds, nearly all binary, that were calculated. The face also has to hold over one atom a nm² of each of its foreign elements, even if only in whole ligands, so a solid may be favoured within a window too. Of several, the one that gains most for each of its atoms is named, though another may be more stable. Where the cycles swing, and no solid passes that test in all of them, one that passes it in over half of them is named. All four functionals put every checked deposition from a halide, a carbonyl or RuO4 too far uphill, by about half of its enthalpy's mean size, so a lack of growth, or etching, may be false even where they agree.", "doubt": "Any metal from the precursor by itself grows at this compound face's rates, though it would soon cover the face, so such growth may be false. The precursor's carbon has no sink in the model's main runs, so any that stays shuts the face, and limits the growth by assumption. A lack of deposition by the precursor alone, or a window's upper end, is therefore no sign that it's stable. In the other limit, if its carbon can also become graphite with no barrier, which may be too easy, the precursor alone first goes on depositing at 625 °C in rev-vdW-DF2. Only bare C atoms and chains become graphite, so any other fragments can jam the face, and delay that by over 100 K. At 125 °C in rev-vdW-DF2; 100 to 125 °C in r²SCAN+rVV10 the cycles don't settle, but swing, and their mean is given. Such swings need the model's uniform layer, and may not be real. In rev-vdW-DF2 at 100 °C a dose converts or removes nearly all of the main solid in the one layer within reach, so with a deeper reach it might go on.", "rev-vdW-DF2": {"outcomes": {"50 °C": "no growth of NiSi2", "75 °C": "self-limited growth", "100 °C": "self-limited growth; a dose converts or removes nearly all of the main solid within reach, so the amounts may depend on that assumed depth", "125 to 150 °C": "self-limited growth", "175 °C": "self-limited growth, with solid SiC favoured", "200 °C": "self-limited growth", "225 to 250 °C": "self-limited growth, with solid SiC favoured", "275 to 300 °C": "self-limited growth, with solid C favoured", "325 to 450 °C": "self-limited growth", "475 to 650 °C": "self-limited growth, with solid C favoured"}, "°C": [100, 150, 200, 250, 300, 350, 400], "Ni in a cycle": [5.4, 5.2, 2.9, 3.9, 3.8, 3.9, 3.9], "Si in a cycle": [8.0, 10, 5.7, 7.8, 7.5, 7.9, 7.8], "Ni from the precursor alone, with no sink for its carbon": [0, 0.012, 0, 0, 0, 0, 0], "Ni from the precursor alone, if its residues can form solids, and its carbon graphite, with no barrier": [0, 0.012, 0, 0, 0, 0, 0], "still_changing_in_the_last_cycle": "475 to 500 °C", "where_the_layer_swings_from_cycle_to_cycle_so_that_the_last_ones'_mean_is_given": "75 and 125 °C", "C left in broken ligands by its first dose": [10, 10, 17, 22, 20, 20, 20], "at_50_°C_where_the_cycles_give_no_growth": {"left_on_each_nm2": {"H*": 7.8, "N(CH3)2*": 4.6, "cyclo[CH(SiH2)CHCHCHCH]*": 2.4, "cyclo[CH(SiH)CHCHCHCH]*": 0.075}, "most_limiting_step": "SiN(CH3)2* + H* → HN(CH3)2* + Si*, in the dose and purge of SiH3N(CH3)2. Its barrier on the bare face is 0.93 eV. Made ten times faster both ways, it raises the growth a few cycles later from 0.032 to 0.058, the most of 12 tried that pile up no residue. Over the last 20 of 200 more cycles the mean growth is 0.054 with that haste, and 0.025 without."}}, "r²SCAN+rVV10": {"outcomes": {"50 to 100 °C": "no growth of NiSi2", "125 °C": "self-limited growth", "150 °C": "self-limited growth; a dose converts or removes nearly all of the main solid within reach, so the amounts may depend on that assumed depth", "175 to 475 °C": "self-limited growth", "500 °C": "self-limited growth, with solid SiC favoured", "525 °C": "no growth of NiSi2, with solid SiC favoured", "550 to 575 °C": "no growth of NiSi2, with solid C favoured", "600 to 650 °C": "self-limited growth, with solid C favoured"}, "°C": [100, 150, 200, 250, 300, 350, 400], "Ni in a cycle": [0.022, 3.7, 6.8, 4.3, 3.4, 3.1, 3.0], "Si in a cycle": [0.04, 5.4, 14, 8.7, 6.7, 6.2, 5.9], "Ni from the precursor alone, with no sink for its carbon": [0.0063, 0, 0, 0, 0, 0, 0], "Ni from the precursor alone, if its residues can form solids, and its carbon graphite, with no barrier": [0.0063, 0, 0, 0, 0, 0, 0], "still_changing_in_the_last_cycle": "525 to 550 °C", "where_the_layer_swings_from_cycle_to_cycle_so_that_the_last_ones'_mean_is_given": "100 to 125 °C", "C left in broken ligands by its first dose": [7.2, 9.8, 16, 16, 16, 16, 15], "at_100_°C_where_the_cycles_give_no_growth": {"left_on_each_nm2": {"H*": 7.8, "N(CH3)2*": 4.6, "cyclo[CH(SiH2)CHCHCHCH]*": 2.2, "cyclo[CH(SiH)CHCHCHCH]*": 0.1}}}, "optB88-vdW": {"outcomes": {"50 to 75 °C": "no growth of NiSi2", "100 to 125 °C": "self-limited growth, off the film's composition", "150 to 175 °C": "self-limited growth", "200 to 300 °C": "self-limited growth, with solid SiC favoured", "325 to 425 °C": "self-limited growth", "450 to 500 °C": "self-limited growth, with solid SiC favoured", "525 to 650 °C": "self-limited growth, with solid C favoured"}, "°C": [100, 150, 200, 250, 300, 350, 400], "Ni in a cycle": [1.9, 6.1, 3.2, 2.8, 3.9, 4.0, 3.9], "Si in a cycle": [2.3, 12, 6.4, 5.5, 7.7, 7.9, 7.8], "Ni from the precursor alone, with no sink for its carbon": [0, 0, 0, 0, 0, 0, 0], "Ni from the precursor alone, if its residues can form solids, and its carbon graphite, with no barrier": [0, 0, 0, 0, 0, 0, 0], "still_changing_in_the_last_cycle": "475 to 500 °C", "C left in broken ligands by its first dose": [10, 10, 11, 18, 20, 20, 20], "at_75_°C_where_the_cycles_give_no_growth": {"left_on_each_nm2": {"H*": 7.8, "N(CH3)2*": 4.6, "cyclo[CH(SiH2)CHCHCHCH]*": 2.4, "Si*": 0.15}, "most_limiting_step": "None was confirmed. Making (Cp)* + H* → CpH* ten times faster both ways raises the growth a few cycles later from 0.066 to 0.18, the most of 12 tried that pile up no residue, but that gain fades. Over the last 20 of 200 more cycles the mean growth is 0.076 with that haste, and 0.072 without. No other step was followed so long."}}, "RPBE": {"outcomes": {"50 to 650 °C": "no growth of NiSi2"}, "°C": [100, 150, 200, 250, 300, 350, 400], "Ni in a cycle": [0, 0, 0, 0, 0, 0, 0], "Si in a cycle": [0, 0, 0, 0, 0, 0, 0], "Ni from the precursor alone, with no sink for its carbon": [0, 0, 0, 0, 0, 0, 0], "Ni from the precursor alone, if its residues can form solids, and its carbon graphite, with no barrier": [0, 0, 0, 0, 0, 0, 0], "C left in broken ligands by its first dose": [0, 0, 0, 0, 0, 0, 0], "at_400_°C_where_the_cycles_give_no_growth": {"left_on_each_nm2": {"Si*": 1.5}, "most_limiting_step": "NiCp2* → Ni(Cp)* + (Cp)*, in the dose and purge of NiCp2. Its barrier on the bare face is 0.68 eV. Made ten times faster both ways, it raises the growth a few cycles later from 1.7e-05 to 0.00017, the most of 16 tried that pile up no residue. Over the last 20 of 200 more cycles the mean growth is 0.00017 with that haste, and 1.7e-05 without."}}, "rev-vdW-DF2, if every adsorbate crowds every other": {"50 to 75 °C": "no growth of NiSi2", "100 °C": "self-limited growth, off the film's composition", "125 to 150 °C": "self-limited growth", "175 to 625 °C": "no growth of NiSi2", "650 °C": "no growth of NiSi2; the precursor by itself deposits more if its residues can form Ni3C (which is unstable to its elements at 300 °C, and so stands for an impure film)"}}, "one_simulated_cycle": {"about": "Cycle 100 of rev-vdW-DF2's simulation at 200 °C, on each nm². Only the largest amounts are given.", "doses": [{"dose": "NiCp2", "gases_given_off_less_taken_up": {"NiCp2(g)": -2.9, "CpH(g)": 2.6}, "left_after_its_purge": {"Si*": 9.6, "cyclo[CCHCHCHCH]*": 3.3, "(Cp)*": 0.35, "cyclo[CH(Si)CHCHCHCH]*": 0.27}, "change_in_solids": {"NiSi2(s)": 2.9}}, {"dose": "SiH3N(CH3)2", "gases_given_off_less_taken_up": {"SiH3N(CH3)2(g)": -5.7, "HN(CH3)2(g)": 4.6, "H2(g)": 4.0, "CpH(g)": 3.1, "CH3NCH2(g)": 1.1, "cyclo[CH2CH2CH2CHCH](g)": 0.011}, "left_after_its_purge": {"Si*": 16, "cyclo[CCHCHCHCH]*": 0.79}, "change_in_solids": {}}]}, "simulated_window_up_to_400_°C": {"rev-vdW-DF2": "75 to 150, 200 and 325 to 400 °C", "r²SCAN+rVV10": "125 to 400 °C", "optB88-vdW": "150 to 175 and 325 to 400 °C", "RPBE": "none", "agreement": "The functionals disagree on whether there is one.", "rev-vdW-DF2, if every adsorbate crowds every other": "125 to 150 °C", "what the precursor's own deposition leaves of each window if its carbon can also become graphite with no barrier": {"rev-vdW-DF2": "75 to 150, 200 and 325 to 400 °C", "r²SCAN+rVV10": "125 to 400 °C", "optB88-vdW": "150 to 175 and 325 to 400 °C"}, "caveat": "Within rev-vdW-DF2's window, a long dose of the precursor by itself favours solid C. It might go on decomposing on that solid, which the model can't show, so a real window may end far lower.", "self-limited growth, without the window's other conditions": {"rev-vdW-DF2": "75 to 400 °C", "r²SCAN+rVV10": "125 to 400 °C", "optB88-vdW": "100 to 400 °C", "RPBE": "none"}}}